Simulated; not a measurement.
{"formula": "KSrPd4", "space_group": "F-43m", "property": "plasma frequency and Fermi velocity", "method": {"name": "r²SCAN", "program": "The DFT code and BoltzTraP2 26.3.1", "known_error": "In our tests on 28 metals, its plasma frequencies missed the measured ones by 13% in the median and were mostly too high, most of all in the magnets Fe and FeSn, at 1.7 and 2.6 times the measured."}, "notes": ["BoltzTraP2 interpolated the bands from 165 irreducible k-points. The sums over the Fermi surface are at 300 K, without spin–orbit coupling. The plasma frequency is Drude's, unscreened. All electrons are taken to have one mean free path λ, which isn't calculated. Correlations that make electrons heavier are left out."], "values": {"plasma_frequency_eV": 3.54, "rms_fermi_velocity_1e5_m_per_s": 4.61, "resistivity_times_mean_free_path_1e-16_ohm_m2": 18.9}, "structure": {"cell": {"a": 7.825}, "sites": [["K", "4a", 0, 0, 0], ["Sr", "4c", 0.25, 0.25, 0.25], ["Pd", "16e", 0.6249, 0.6249, 0.6249]], "relaxed_in": "r²SCAN", "starting_structure": "a calculated one from the Open Quantum Materials Database"}, "ground_state": {"method": "r²SCAN", "program": "dft", "energy_above_hull_meV_per_atom": 0, "magnetic_order": "none"}, "notes_on_the_results": {"notes": ["On their own k-mesh, these sums have 0.45 states per eV and atom at the Fermi level."]}, "run_times": {"this_property": ["r²SCAN single point with band energies, 3 runs (6 atoms, 7×7×7 k-mesh): from 13 s (bands at 35 k-points) to 26 s (bands at 165 k-points) on 4 vCPUs (Intel Xeon), summing to 63 s.", "r²SCAN single point with band energies, 2 runs (6 atoms, 7×7×7 k-mesh, bands at 320 k-points): 11 to 19 s each on 16 vCPUs.", "BoltzTraP2, band interpolation and Boltzmann transport, 3 runs (6 atoms, 4 bands): from 5 s (72 irreducible k-points) to 8 s (165 irreducible k-points) on 4 vCPUs (AMD EPYC), summing to 20 s.", "Together these used 14 vCPU-minutes."]}}